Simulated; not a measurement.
{"formula": "LaAu6In", "space_group": "Pmm2", "property": "band gap", "method": {"name": "HSE06, without phonons or spin–orbit coupling", "program": "dft", "known_error": "In our tests HSE06 closed several narrow gaps, of up to 0.3 eV, and an optical one of 0.75 eV. A zero can also be false where the real crystal has a lower symmetry."}, "structure": {"cell": {"a": 4.366, "b": 6.654, "c": 5.777}, "sites": [["La", "1a", 0, 0, 0], ["Au", "1b", 0, 0.5, 0.0253], ["Au", "1c", 0.5, 0, 0.5718], ["Au", "2g", 0, 0.273, 0.5354], ["Au", "2h", 0.5, 0.2846, 0.2088], ["In", "1d", 0.5, 0.5, 0.7259]], "relaxed_in": "r²SCAN", "starting_structure": "a calculated one from the Alexandria database"}, "values": {"band_gap_eV": 0.0, "band_gap_with_spin_orbit_eV": null}, "ground_state": {"method": "r²SCAN", "program": "dft", "energy_above_hull_meV_per_atom": 97, "band_gap_eV": 0.0, "band_gap_with_spin_orbit_eV": 0.0, "magnetic_order": "none"}, "notes_on_the_results": {"notes": ["HSE06 with spin–orbit coupling wasn't run, since so plain a metal would have no gap with it either."]}, "run_times": {"this_property": ["HSE06 single point with band energies (8 atoms, 108 k-points, bands at 8 k-points): 32 s on 16 vCPUs (AMD EPYC)."]}}